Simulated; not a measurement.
{"formula": "Ba5P9", "space_group": "Fdd2", "property": "phonon spectrum", "method": {"name": "harmonic phonons by finite displacements in r²SCAN+rVV10", "program": "The DFT code for the forces and phonopy 4.13 for the interpolation, with our own scripts for the force constants and sums", "known_error": "In our tests on crystals that r²SCAN makes metals without moments, the entropy at 298 K was typically 2% from the measured one and at worst 13% too low (13 crystals), the highest optical frequency at Γ, without any longitudinal shift, typically 4% and at worst 14% (14), and the zone's boundary wasn't tested."}, "notes": ["The force constants are from frozen waves at 5 distinct wavevectors, on a superlattice that is at least 18 Å across.", "The k-mesh stands for a supercell 37 Å across, and not the 48 or more that we aim at in a metal, to keep within our limits on one calculation's memory and time. The softest waves were calculated again with more k-points.", "The electrons are smeared by 0.15 eV, which weakens any anomaly that comes from the Fermi surface.", "The sums over the modes are given whether or not the crystal survives to each temperature, and leave out anharmonicity, thermal expansion and the electrons' part.", "The k-points can move a metal's low modes far: in our tests a denser mesh raised one by half in one metal, and made a large imaginary one real in another.", "An instability that the Fermi surface causes between the calculated wavevectors could be missed, as could a weak one to a uniform strain.", "The Debye temperature is that of a Debye spectrum with the same mean frequency, and can lie far from the usual one, which rests on the sound waves.", "The dispersion's lines are in the reciprocal axes of the conventional cell, and run from Γ up to the wave that doubles the primitive cell. A point with * is interpolated, which is least sure for the lowest branches, and can make a real mode imaginary.", "Wavevectors q are in the reciprocal axes of the conventional cell."], "values": {"has_imaginary_modes": false, "highest_frequency_cm-1": 472, "optical_frequencies_at_gamma_cm-1": [28, 31, 48, 53, 56, 58, 60, 65, 66, 68, 70, 73, 74, 74, 78, 78, 79, 81, 83, 85, 87, 87, 93, 93, 95, 98, 98, 100, 102, 106, 110, 115, 116, 118, 119, 120, 131, 135, 135, 141, 151, 153, 156, 158, 160, 160, 162, 163, 166, 172, 173, 175, 183, 184, 184, 200, 203, 206, 210, 221, 225, 256, 258, 261, 264, 387, 389, 395, 395, 401, 404, 404, 418, 439, 440, 441, 442, 464, 465, 468, 472], "frequencies_at_zone_boundary_cm-1": {"q = (0, 1, 0)": [28, 28, 37, 37, 42, 42, 53, 53, 60, 60, 66, 66, 69, 69, 69, 69, 74, 74, 79, 79, 82, 82, 85, 85, 87, 87, 89, 89, 101, 101, 102, 102, 107, 107, 112, 112, 120, 120, 128, 128, 136, 136, 141, 141, 155, 155, 158, 158, 162, 162, 163, 163, 174, 174, 176, 176, 187, 187, 203, 203, 209, 209, 224, 224, 257, 257, 262, 262, 389, 389, 395, 395, 404, 404, 408, 408, 440, 440, 442, 442, 466, 466, 468, 468], "q = (1/2, 1/2, 1/2)": [29, 36, 38, 44, 45, 48, 50, 52, 56, 58, 60, 63, 65, 69, 71, 73, 73, 76, 76, 79, 81, 82, 83, 84, 86, 87, 90, 94, 97, 100, 101, 102, 105, 110, 111, 114, 118, 122, 126, 129, 135, 138, 144, 144, 153, 155, 157, 158, 162, 164, 165, 165, 170, 173, 175, 177, 184, 188, 202, 205, 209, 211, 218, 221, 256, 258, 264, 264, 388, 392, 395, 399, 401, 404, 404, 406, 440, 440, 441, 442, 465, 467, 468, 470], "q = (1, 0, 0)": [30, 30, 36, 36, 45, 45, 50, 50, 59, 59, 61, 61, 68, 68, 73, 73, 74, 74, 76, 76, 80, 80, 85, 85, 87, 87, 92, 92, 96, 96, 103, 103, 111, 111, 116, 116, 118, 118, 130, 130, 137, 137, 141, 141, 151, 151, 155, 155, 160, 160, 170, 170, 172, 172, 174, 174, 185, 185, 203, 203, 210, 210, 219, 219, 256, 256, 266, 266, 390, 390, 397, 397, 402, 402, 404, 404, 440, 440, 442, 442, 466, 466, 469, 469], "q = (0, 0, 1)": [37, 37, 42, 42, 46, 46, 50, 50, 57, 57, 58, 58, 66, 66, 69, 69, 75, 75, 80, 80, 82, 82, 85, 85, 88, 88, 90, 90, 98, 98, 100, 100, 109, 109, 115, 115, 120, 120, 134, 134, 138, 138, 140, 140, 153, 153, 155, 155, 160, 160, 169, 169, 170, 170, 175, 175, 186, 186, 207, 207, 208, 208, 220, 220, 256, 256, 266, 266, 391, 391, 396, 396, 403, 403, 404, 404, 440, 440, 442, 442, 467, 467, 468, 468]}, "dispersion_cm-1": {"(ζ, 0, 0)": {"ζ = 0": [0, 0, 0, 28, 31, 48, 53, 56, 58, 60, 65, 66, 68, 70, 73, 74, 74, 78, 78, 79, 81, 83, 85, 87, 87, 93, 93, 95, 98, 98, 100, 102, 106, 110, 115, 115, 118, 119, 120, 131, 135, 135, 141, 151, 153, 156, 158, 160, 160, 163, 163, 166, 172, 173, 175, 183, 184, 184, 200, 203, 206, 210, 221, 225, 257, 258, 261, 264, 387, 389, 395, 395, 401, 404, 404, 418, 439, 440, 441, 442, 464, 465, 468, 472], "ζ = 1/2*": [20, 21, 27, 36, 42, 48, 50, 52, 58, 60, 63, 65, 68, 69, 73, 73, 74, 76, 77, 77, 79, 81, 83, 86, 89, 89, 90, 95, 97, 99, 102, 103, 104, 111, 114, 115, 119, 124, 125, 128, 133, 138, 143, 147, 153, 155, 157, 158, 159, 161, 164, 168, 172, 173, 174, 179, 184, 186, 201, 203, 210, 211, 218, 222, 255, 259, 264, 264, 387, 392, 393, 400, 400, 404, 404, 410, 440, 440, 441, 442, 464, 467, 468, 471], "ζ = 1": [30, 30, 36, 36, 45, 45, 50, 50, 59, 59, 61, 61, 68, 68, 73, 73, 74, 74, 76, 76, 80, 80, 85, 85, 87, 87, 92, 92, 96, 96, 103, 103, 111, 111, 116, 116, 118, 118, 130, 130, 137, 137, 141, 141, 151, 151, 155, 155, 160, 160, 170, 170, 172, 172, 174, 174, 185, 185, 203, 203, 210, 210, 219, 219, 256, 256, 266, 266, 390, 390, 397, 397, 402, 402, 404, 404, 440, 440, 442, 442, 466, 466, 469, 469]}, "(0, ζ, 0)": {"ζ = 0": [0, 0, 0, 28, 31, 48, 53, 56, 58, 60, 65, 66, 68, 70, 73, 74, 74, 78, 78, 79, 81, 83, 85, 87, 87, 93, 93, 95, 98, 98, 100, 102, 106, 110, 115, 115, 118, 119, 120, 131, 135, 135, 141, 151, 153, 156, 158, 160, 160, 163, 163, 166, 172, 173, 175, 183, 184, 184, 200, 203, 206, 210, 221, 225, 257, 258, 261, 264, 387, 389, 395, 395, 401, 404, 404, 418, 439, 440, 441, 442, 464, 465, 468, 472], "ζ = 1/2*": [18, 19, 29, 35, 37, 44, 49, 52, 56, 60, 66, 66, 71, 71, 71, 72, 73, 75, 77, 80, 82, 82, 86, 86, 86, 90, 90, 97, 97, 100, 101, 103, 107, 110, 110, 114, 119, 119, 124, 130, 136, 137, 140, 145, 154, 156, 157, 160, 160, 162, 163, 165, 174, 174, 174, 179, 185, 187, 201, 205, 206, 210, 222, 224, 257, 258, 261, 263, 388, 389, 395, 395, 402, 404, 404, 415, 439, 440, 441, 442, 466, 466, 467, 470], "ζ = 1": [28, 28, 37, 37, 42, 42, 53, 53, 60, 60, 66, 66, 69, 69, 69, 69, 74, 74, 79, 79, 82, 82, 85, 85, 87, 87, 89, 89, 101, 101, 102, 102, 107, 107, 112, 112, 120, 120, 128, 128, 136, 136, 141, 141, 155, 155, 158, 158, 162, 162, 163, 163, 174, 174, 176, 176, 187, 187, 203, 203, 209, 209, 224, 224, 257, 257, 262, 262, 389, 389, 395, 395, 404, 404, 408, 408, 440, 440, 442, 442, 466, 466, 468, 468]}, "(0, 0, ζ)": {"ζ = 0": [0, 0, 0, 28, 31, 48, 53, 56, 58, 60, 65, 66, 68, 70, 73, 74, 74, 78, 78, 79, 81, 83, 85, 87, 87, 93, 93, 95, 98, 98, 100, 102, 106, 110, 115, 115, 118, 119, 120, 131, 135, 135, 141, 151, 153, 156, 158, 160, 160, 163, 163, 166, 172, 173, 175, 183, 184, 184, 200, 203, 206, 210, 221, 225, 257, 258, 261, 264, 387, 389, 395, 395, 401, 404, 404, 418, 439, 440, 441, 442, 464, 465, 468, 472], "ζ = 1/2*": [18, 32, 33, 39, 49, 50, 52, 55, 56, 59, 59, 64, 64, 67, 71, 72, 75, 75, 77, 78, 81, 81, 84, 84, 87, 89, 91, 93, 96, 101, 101, 102, 107, 110, 114, 114, 115, 121, 127, 131, 136, 137, 142, 145, 152, 156, 157, 159, 162, 163, 165, 166, 170, 172, 175, 181, 183, 186, 203, 204, 208, 209, 220, 222, 256, 257, 263, 265, 388, 392, 394, 396, 400, 404, 404, 411, 439, 441, 441, 443, 466, 466, 468, 471], "ζ = 1": [37, 37, 42, 42, 46, 46, 50, 50, 57, 57, 58, 58, 66, 66, 69, 69, 75, 75, 80, 80, 82, 82, 85, 85, 88, 88, 90, 90, 98, 98, 100, 100, 109, 109, 115, 115, 120, 120, 134, 134, 138, 138, 140, 140, 153, 153, 155, 155, 160, 160, 169, 169, 170, 170, 175, 175, 186, 186, 207, 207, 208, 208, 220, 220, 256, 256, 266, 266, 391, 391, 396, 396, 403, 403, 404, 404, 440, 440, 442, 442, 467, 467, 468, 468]}}, "density_of_states": {"bin_width_cm-1": 25, "percent_of_modes": [1, 7, 13, 15, 10, 7, 13, 4, 7, 0, 5, 0, 0, 0, 0, 5, 5, 5, 5]}, "mean_frequency_cm-1": 181, "mean_frequency_by_element_cm-1": {"Ba": 81, "P": 237}, "debye_temperature_of_the_mean_frequency_K": 347, "widest_gap_cm-1": 121, "branch_groups": [{"branches": 58, "range_cm-1": [0, 188], "kinetic_energy_percent": {"Ba": 51, "P": 49}}, {"branches": 6, "range_cm-1": [200, 225], "kinetic_energy_percent": {"P": 93}}, {"branches": 4, "range_cm-1": [255, 266], "kinetic_energy_percent": {"P": 99}}, {"branches": 8, "range_cm-1": [387, 418], "kinetic_energy_percent": {"P": 100}}, {"branches": 4, "range_cm-1": [439, 443], "kinetic_energy_percent": {"P": 100}}, {"branches": 4, "range_cm-1": [464, 472], "kinetic_energy_percent": {"P": 100}}], "zero_point_energy_meV_per_atom": 33.7, "vibrational_free_energy_meV_per_atom": {"50 K": 33, "100 K": 27, "200 K": 6, "298 K": -27, "600 K": -168, "1000 K": -414}, "vibrational_entropy_J_per_K_mol_atoms": {"50 K": 5.6, "100 K": 14.3, "200 K": 27.1, "298 K": 35.9, "600 K": 52.5, "1000 K": 65.1}, "isochoric_heat_capacity_J_per_K_mol_atoms": {"50 K": 9.1, "100 K": 15.7, "200 K": 21.0, "298 K": 22.9, "600 K": 24.4, "1000 K": 24.7}, "isochoric_specific_heat_at_298_K_J_per_g_K": 0.331, "mean_on_site_force_constant_N_per_m": {"Ba": 63, "P": 135}, "rms_displacement_along_one_axis_at_298_K_Å": {"Ba": 0.12, "P": 0.128}, "rms_displacement_along_one_axis_at_0_K_Å": {"Ba": 0.043, "P": 0.059}, "rms_displacement_by_axis_at_298_K_Å": {"Ba": {"a": 0.125, "b": 0.116, "c": 0.118}, "P": {"a": 0.114, "b": 0.127, "c": 0.142}}}, "structure": {"cell": {"a": 15.687, "b": 18.969, "c": 10.256}, "sites": [["Ba", "8a", 0, 0, 0], ["Ba", "16b", 0.0125, 0.1828, 0.7677], ["Ba", "16b", 0.0155, 0.1088, 0.3641], ["P", "8a", 0, 0, 0.6165], ["P", "16b", 0.04, 0.3238, 0.5917], ["P", "16b", 0.0979, 0.1754, 0.0594], ["P", "16b", 0.1058, 0.2394, 0.491], ["P", "16b", 0.1145, 0.0284, 0.73]], "relaxed_in": "r²SCAN+rVV10", "starting_structure": "a measured one from the Crystallography Open Database"}, "ground_state": {"method": "r²SCAN+rVV10", "program": "dft", "energy_above_hull_meV_per_atom": 0, "magnetic_order": "none"}, "notes_on_the_results": {"notes": ["The zone's boundary is listed only where a wave doubles the cell. The softest mode there has 78% of its kinetic energy on Ba and 22% on P. Ba moves furthest."]}, "run_times": {"this_property": ["r²SCAN+rVV10 single point, 278 runs: from 16 s (28 atoms, 4×4×4 k-mesh) to 6.5 min (56 atoms, 64 k-points) on 16 vCPUs, summing to 7.9 h.", "phonopy, phonon spectrum and thermal properties from given force constants (28 atoms): 3 s on 4 vCPUs (Intel Xeon).", "phonopy, phonon density of states from given force constants (28 atoms): 2 s on 4 vCPUs (Intel Xeon).", "phonopy, phonon dispersion from given force constants (28 atoms): 2 s on 4 vCPUs (Intel Xeon).", "Together these used 126 vCPU-hours."]}}